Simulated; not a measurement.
{"formula": "PbBrCl", "space_group": "R-3m", "property": "refractive index and optical absorption", "method": {"name": "r²SCAN+rVV10 by independent particles, moved to HSE06's gap, without excitons, local fields, phonons or spin–orbit coupling", "program": "dft", "known_error": "In our tests on 54 crystals with direct gaps over 1.2 eV, it missed the refractive index measured below the gap by 3% on average, while Abbe numbers were about a quarter too high, and absorption near the edge was often only half the measured."}, "notes": ["Local fields would lower the index and the absorption most for light polarised perpendicular to its layers. In our tests on four layered semiconductors, that index less the one within the layers was 0.2 to 0.6 too high, so a large birefringence may be half the real one, and a small one many times too small or of the wrong sign. If p, d or f levels of Pb form a band edge, spin–orbit coupling mixes them, which can brighten a weak or forbidden transition, though not one that parity forbids, and can shrink the spread between polarisations.", "The onsets share the error of HSE06's gap. In our tests on ten halides of Tl or Pb, HSE06 without spin–orbit coupling missed the measured gap by 0.3 eV on average, either way.", "In our tests on five halides of Tl or Pb, HSE06's gap with the coupling was 0.4 to 1.0 eV narrower than the measured one.", "The remaining notes are on the crystal's structure and ground state.", "Without spin–orbit coupling, the gap in r²SCAN+rVV10 of a halide of Tl or Pb is typically about 10% too narrow.", "With spin–orbit coupling a gap in r²SCAN+rVV10 is usually too narrow, so it needn't be nearer the real one than the gap without."], "caution": "Some of these results are doubtful; see the notes after them.", "structure": {"cell": {"a": 4.395, "c": 35.242}, "sites": [["Pb", "3a", 0, 0, 0], ["Pb", "3b", 0, 0, 0.5], ["Br", "6c", 0, 0, 0.214], ["Cl", "6c", 0, 0, 0.3741]], "relaxed_in": "r²SCAN+rVV10", "starting_structure": "a calculated one from the Open Quantum Materials Database"}, "values": {"refractive_index_at_long_wavelengths": 2.11, "electronic_permittivity": 4.46, "refractive_index_at_589_nm": 2.2, "refractive_index_at_589_nm_by_polarisation": {"across c": 2.24, "along c": 2.12}, "birefringence_at_long_wavelengths": 0.106, "birefringence_at_589_nm": 0.119, "abbe_number": 18, "onset_of_direct_absorption_at_1_per_μm_eV": 3.9, "onset_above_band_gap_eV": 0.41, "onset_of_direct_absorption_at_10_per_μm_eV": 4.6, "direct_absorption_at_589_nm_per_μm": 0, "efficiency_of_an_ideal_solar_cell_0.5_μm_thick_by_direct_absorption_percent": 0.3}, "ground_state": {"method": "r²SCAN+rVV10", "program": "dft", "energy_above_hull_meV_per_atom": 86, "magnetic_order": "none"}, "notes_on_the_results": {"notes": ["Every transition is moved up by 0.57 eV, which makes the least direct gap 3.66 eV, as in HSE06. The band gap in HSE06 is 3.48 eV, and without phonons nothing is absorbed between the two.", "The transition across r²SCAN+rVV10's least direct gap, at Γ, is weak: its Kane energy 2|p|²/m is 0.57 eV, as a mean over polarisations (0.00 across c and 1.7 along c). The first transition at that point whose mean Kane energy is 1 eV or more lies 0.95 eV higher.", "Some polarisation reaches 1 per μm at 3.68 eV, and at 4.10 eV all of them do, a spread of 0.42 eV. By axis, it is first reached at 4.10 eV across c and 3.68 eV along c.", "Up to 11 eV, the mean ε₂, smoothed by 0.1 eV, has a peak of 11 at 6.1 eV.", "Spin–orbit coupling, which is left out, narrows the least direct gap by 0.56 eV, and may move the onsets by as much. A solar cell's efficiency could be far from this one.", "The remaining notes are on the crystal's structure and ground state.", "The crystal lies 86 meV per atom above another structure of this formula, one from the Materials Project in space group Pnma."]}, "run_times": {"this_property": ["HSE06 single point with band energies (6 atoms, 64 k-points, bands at 4 k-points): 15 s on 16 vCPUs (Intel Xeon).", "r²SCAN+rVV10 single point with independent-particle optics (6 atoms, 100 k-points, 63 bands, k·p interpolation between the k-points): 28 s on 4 vCPUs (Intel Xeon).", "r²SCAN+rVV10 single point with independent-particle optics (6 atoms, 100 k-points, 1 k-point for the optics, 15 empty bands): 16 s on 4 vCPUs (Intel Xeon).", "Together these used 6.9 vCPU-minutes."]}}